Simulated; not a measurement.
{"formula": "ZrTi5C6", "space_group": "C2/m", "property": "band gap", "method": {"name": "HSE06, without phonons or spin–orbit coupling", "program": "dft", "known_error": "In our tests HSE06 closed several narrow gaps, of up to 0.3 eV, and an optical one of 0.75 eV. A zero can also be false where the real crystal has a lower symmetry."}, "values": {"band_gap_eV": 0.0}, "structure": {"cell": {"a": 5.391, "b": 9.336, "c": 5.389, "beta": 109.48}, "sites": [["Zr", "2a", 0, 0, 0], ["Ti", "2d", 0, 0.5, 0.5], ["Ti", "4g", 0, 0.3334, 0], ["Ti", "4h", 0, 0.1674, 0.5], ["C", "4i", 0.2571, 0, 0.745], ["C", "8j", 0.2437, 0.329, 0.744]], "relaxed_in": "r²SCAN", "starting_structure": "a calculated one from the Alexandria database"}, "ground_state": {"method": "r²SCAN", "program": "dft", "energy_above_hull_meV_per_atom": 45, "band_gap_eV": 0.0, "magnetic_order": "none"}, "run_times": {"this_property": ["HSE06 single point with band energies (12 atoms, 5×5×5 k-mesh, bands at 9 k-points): 2.5 min on 16 vCPUs (AMD EPYC)."]}}